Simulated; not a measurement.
{"step": "AlH(CH3)2Cl* → Al(CH3)2Cl* + H*", "face": "θ-CuAl₂(101)", "about": "Part of a network of reactions for the thermal atomic layer deposition of CuAl2 on itself. The slab was cut from the crystal at rev-vdW-DF2's lattice (a = 6.044, c = 4.870 Å), and is 6.3 Å thick, with its lowest 42% of atoms held and Al and Cu outermost. In rev-vdW-DF2 its surface energy is 20% above that of the lowest face that was tried, (001), at chemical potentials midway between those of the film's equilibria with its two neighbouring solids. In rev-vdW-DF2's tests of this slab with Cl, CO and an adatom, a finer k-mesh than the energies' moved an energy of adsorption by up to 0.03 eV (2.5%), a wider cell (where the site was the same) by 0.01 eV (1.1%), and more held layers by 0.11 eV (10.4%), where the percentages are of those energies' mean size. By rev-vdW-DF2's static energies this ending would take up more Al even at the film's Al-poor limit, so a lone fragment here binds to a face that would probably be partly covered. The film is taken to be this form of the crystal, though it may grow in another, or be amorphous.", "method": "Plane-wave PAW DFT in our DFT code. rev-vdW-DF2 made the structures and vibrations, from starts that learned potentials proposed, and r²SCAN+rVV10, optB88-vdW and RPBE are single points on those structures. optB88-vdW is close kin to rev-vdW-DF2, so their agreement shows little, and RPBE has no dispersion, so it binds large fragments too weakly. A star marks what is adsorbed. Each fragment is alone in its cell on a clean face, where a film that grows is crowded and rough. Energies are electronic, with no zero-point energy unless they say so. The slab is Al48Cu24, with its lowest 30 atoms held, in a cell of 1.41 nm² by 25 Å, with a dipole correction. Its k-mesh is 2×2 shifted for structures and 3×3 shifted for energies, which are extrapolated from a Gaussian smearing of 0.2 eV. Each energy had a search for lower electronic states. rev-vdW-DF2's also tested for a magnet, and the other methods have spin only where it found one. Wavenumbers are with the slab held still, so by the reduced mass the stretch of a bond to one of its atoms is too low, by up to about half where that atom is much the lighter. Reactants and products are each at their lowest found, and apart, from runs that aren't among those timed here. For a metal complex that any cycle doses, a whole silane, H2, O2, O3 and N2O, that is only among the forms in which it lands from the gas. Atoms count as bonded within 1.22 times the sum of their covalent radii plus 0.1 Å, and hollows of different stacking aren't told apart.", "search": "The learned potential PET-MAD began 18 scans and 40 guesses with the bonds half made, and refined the lowest, which it also tried at 24 other places. Another learned potential climbed from 32 copies of the lowest tops. DFT tried 3 of the lowest paths, and a lower one may exist. Moves between sites and conformers are taken to be faster than the step. One calculator jumped between all these structures, which is the likely cause of any warning on its trajectory's energy.", "known_errors": ["Against 15 barriers of small molecules on Ru, Rh, Ir and NiAl, derived from measurements (three are those of functionals that match molecular beams, one of them RPBE), the mean absolute error was 0.41 eV (46% of the mean size) in rev-vdW-DF2, 0.50 (55%) in r²SCAN+rVV10, 0.35 (39%) in optB88-vdW and 0.16 (18%) in RPBE. On average rev-vdW-DF2 put the 7 from the gas 0.56 eV (77%) too low, the 5 splittings on the surface 0.29 eV (31%) too low and the 3 recombinations 0.28 eV (22%) too high. In rev-vdW-DF2, 29 differences between them of over 0.2 eV (0.87 on average) were 58% off, and 86% had the right sign. So rev-vdW-DF2 missed our pass mark (0.2 eV and 25%, with differences under 50% off and 85% right in sign). RPBE met it. Trends between faces are barely tested. No measured case had a halogen, a precursor or a large ligand, or was on Mo or a silicide.", "In all 26 whole reactions that were checked against tabulated enthalpies (of metal halides, carbonyls and RuO₄), all four methods put the way from the gaseous precursor to the film too far uphill, by a mean 1.6 to 1.9 eV a molecule (47% to 57% of the mean size). Their spread doesn't show this error, and how it's shared among the steps is unknown.", "A random 162 steps were searched again on PET-MAD alone, about three times as hard and from another seed. In rev-vdW-DF2 its top was over 0.1 eV lower (about 14% of a typical barrier) in 24, and that much higher in 11. Only 10 of the lower ones were converged saddles that lead to the products, and those were at most 0.5 eV lower.", "As a test of the program alone, VASP made r²SCAN+rVV10 single points on the same structures for 1099 steps of smaller fragments without spin. Its barriers differed from our DFT code's by a mean 0.004 eV (0.6% of their mean size), and by at most 0.03."], "outcome": "In DFT a rough band between a minimum of the reactants and one of the products showed no saddle above both, so the top is the highest minimum on it.", "top_above_the_reactants_eV": {"rev-vdW-DF2": 0.27, "r²SCAN+rVV10": 0.33, "optB88-vdW": 0.27, "RPBE": 0.33, "range": "0.06 eV, 20% of their mean size (0.06 eV without RPBE)"}, "reaction_energy_eV": {"rev-vdW-DF2": -0.19, "r²SCAN+rVV10": -0.19, "optB88-vdW": -0.2, "RPBE": -0.21, "range": "0.02 eV, 10% of their mean size (0.01 eV without RPBE)", "signs": "agree"}, "rates": {"about": "By transition-state theory, at kT/h over the highest in free energy of the top and the two sides, with no tunnelling, diffusion or count of equivalent paths. Where two fragments meet, a constant is per site, and is to be multiplied by both coverages. The adsorbate's atoms vibrate harmonically on a rigid slab, with imaginary modes and those under 50 cm⁻¹ raised to that, which understates the entropy of what is loosely bound.", "°C": [200, 300, 400], "forward": {"rev-vdW-DF2_zero_point_change_to_the_top_eV": -0.01, "rev-vdW-DF2_prefactor_over_the_top_at_300_°C_per_s": "1.5e+13", "log10_rate_constant_per_s": {"rev-vdW-DF2": [10.3, 10.9, 11.3], "r²SCAN+rVV10": [9.7, 10.3, 10.8], "optB88-vdW": [10.3, 10.9, 11.3], "RPBE": [9.7, 10.4, 10.9], "range": [0.6, 0.6, 0.5], "range_without_RPBE": [0.6, 0.6, 0.5]}}, "backward": {"rev-vdW-DF2_zero_point_change_to_the_top_eV": -0.01, "rev-vdW-DF2_prefactor_over_the_top_at_300_°C_per_s": "1.1e+13", "log10_rate_constant_per_s": {"rev-vdW-DF2": [8.1, 9.0, 9.7], "r²SCAN+rVV10": [7.5, 8.5, 9.3], "optB88-vdW": [8.1, 9.0, 9.7], "RPBE": [7.3, 8.4, 9.2], "range": [0.8, 0.6, 0.5], "range_without_RPBE": [0.6, 0.5, 0.4]}}}, "in_rev-vdW-DF2": {"apart": {"AlH(CH3)2Cl*": "Al to 1 Al and 1 Cu; Cl to 1 Al; H to 1 Al and 1 Cu", "Al(CH3)2Cl*": "Al to 1 Al and 1 Cu; Cl to 1 Al", "H*": "H to 1 Al and 1 Cu"}, "along_the_path": {"before": {"eV_against_the_top_on_the_structures_mesh": -0.23, "parting_Al1–H11_Å": 2.16, "bonded": "Al to 1 Al and 1 Cu; Cl to 1 Al; H to 1 Al and 1 Cu"}, "top": {"eV_against_the_top_on_the_structures_mesh": 0.0, "parting_Al1–H11_Å": 2.39, "bonded": "Al to 1 Cu; Cl to 1 Al; H to 1 Al and 1 Cu"}, "after": {"eV_against_the_top_on_the_structures_mesh": 0.0, "parting_Al1–H11_Å": 2.39, "bonded": "Al to 1 Cu; Cl to 1 Al; H to 1 Al and 1 Cu"}}, "at_the_top": {"bonds_to_the_slab_Å": {"Al1–Cu(s)": [2.53], "Cl10–Al(s)": [2.27], "H11–Cu(s)": [1.62], "H11–Al(s)": [1.84]}, "own_bonds_Å": {"Al1–C2": 1.97, "Al1–C6": 1.97, "Al1–Cl10": 2.49}, "bader_charge_e": -0.72, "bader_charges_e": {"Al1": 2.13, "C2": -0.71, "C6": -0.71, "Cl10": -0.85}, "work_function_eV": {"clean": 4.6, "with_it": 4.63}, "d_band_centre_of_the_bonded_atoms_when_clean_eV": -3.3, "largest_move_of_a_slab_atom_Å": 0.2, "wavenumbers_cm-1": "25 40 56 91 105 118 129 138 142 157 211 256 375 552 583 602 657 672 705 847 1167 1177 1337 1389 1390 1395 1401 2907 2917 2982 2988 2994 3004", "structure_Å": "Al1 0.00 0.00 2.22; C2 0.74 1.46 3.30; H3 1.07 1.08 4.28; H4 -0.04 2.22 3.50; H5 1.59 1.97 2.82; C6 -1.51 -1.09 2.86; H7 -1.40 -1.26 3.94; H8 -1.59 -2.08 2.37; H9 -2.47 -0.57 2.70; Cl10 1.86 -1.65 2.19; H11 1.50 0.75 0.51; Cu(s) 0.16 0.30 -0.29; Al(s) 1.71 -1.67 -0.08; Al(s) 2.21 1.88 -0.76"}}, "notes": ["Another path has a saddle in rev-vdW-DF2, at +0.36 eV from this top."], "notes_on_the_results": {"doubts": ["AlH(CH3)2Cl* is 0.10 eV higher in rev-vdW-DF2 in the lowest pose found with no bond past the usual limit."]}, "run_times": ["a search for a fragment's poses with the learned potential PET-MAD (83 atoms): 503 s on 16 vCPUs (AMD EPYC).", "a search for a step's saddles with the learned potential PET-MAD (83 atoms): 435 s on 16 vCPUs (AMD EPYC).", "rev-vdW-DF2 search for a saddle and its ends in our DFT code, with the learned potential PET-MAD choosing the steps, 2 runs (83 atoms): 369 to 1,224 s each on 16 vCPUs (AMD EPYC, Intel Xeon).", "rev-vdW-DF2 relaxation of a slab in our DFT code (72 atoms): 53 s on 16 vCPUs (Intel Xeon).", "rev-vdW-DF2 single point on a slab in our DFT code, with a search for lower electronic states, 3 runs (72 to 83 atoms): 18 to 295 s each on 16 vCPUs (AMD EPYC, Intel Xeon).", "r²SCAN+rVV10 single point on a slab in our DFT code, with a search for lower electronic states, 2 runs (72 to 83 atoms): 150 to 322 s each on 16 vCPUs (AMD EPYC, Intel Xeon).", "optB88-vdW single point on a slab in our DFT code, with a search for lower electronic states, 2 runs (72 to 83 atoms): 32 to 45 s each on 16 vCPUs (AMD EPYC, Intel Xeon).", "RPBE single point on a slab in our DFT code, with a search for lower electronic states, 2 runs (72 to 83 atoms): 27 to 77 s each on 16 vCPUs (AMD EPYC, Intel Xeon).", "searches for saddles and their ends with a learned potential, and not DFT (83 atoms): 18 s on one shared H100.", "rev-vdW-DF2 force constants of an adsorbate by finite differences in our DFT code, 2 runs (83 atoms): 568 to 612 s each on 16 vCPUs (AMD EPYC, Intel Xeon)."]}